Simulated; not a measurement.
{"material": "amorphous SiO₂/largely crystalline HfO₂ with an oxide layer of 75% B and 25% Nb", "family": "dipole layers between amorphous silica and largely crystalline hafnia", "design": {"dopant": "Nb", "codopant": "B", "share": 75}, "added_cations_1e14_per_cm2": {"B": 5.44, "Nb": 1.81}, "method": "Learned potentials made this structure. NEP89 quenched the two films, and PET-MAD relaxed them, and then, with every mass set to 25 u, melted the middle of the stack at 5000 K, held it at 3200 K for 4.5 ps, cooled it to 1400 K in 9 ps and then to 100 K, and relaxed it. r²SCAN at 500 eV (PAW, Γ point, dipole correction) then relaxed it for up to 12 steps, towards 0.12 eV/Å. Atoms tagged 0 stayed where the potentials put them, and those tagged 2 moved as one body. The undoped stacks' and crystalline oxides' values were calculated beforehand in the DFT code, with the same PAW files. A threshold shift is the vacuum step of a blank, which is the same stack with a layer of HfO₂, less this stack's.", "check_against_measurements": "This method missed its check: for six elements, differences between mean shifts were 0.32 V off, where 0.25 was allowed and predicting no change gives 0.44. That supports a large change's direction, and not its size. The other quantities are unchecked. No measured shift was compared for B. No measured shift was compared for Nb.", "limits": "There is no silicon channel, gate metal or fixed charge, and the layer was put at the interface by hand. The potentials have no explicit long-range electrostatics. PET-MAD's energies favour large dipoles more than r²SCAN's do, so it probably exaggerates differences between layers. The slab's free faces can set its gap. The melt's height is fixed by an assumed volume for each oxide, which the added thickness mostly repeats.", "note": "This is one small glass. Its step scatters from glass to glass by 0.6 to 1.2 V, depending on the layer, so only the mean of many is a prediction. A state's shares are as the DFT code divides it among the atoms, and another division would give other shares.", "zero_of_the_shifts": "The blank only adds HfO₂ to HfO₂, which should shift nothing, yet its vacuum step lies 0.26 ± 0.05 V from that of the stack with no layer, for an unknown cause. So the zero of these shifts is unsure by about that much, and those from the blank were mostly more negative than the measured ones. This layer's mean shift is negative from the blank and positive from the stack with no layer, so the calculation doesn't show which way it moves a threshold.", "threshold_shift_of_all_cells_V": {"mean": -0.099, "standard_error": 0.079, "cells": 126, "mean_from_the_stack_with_no_layer": 0.168}, "r2SCAN": {"vacuum_step_hafnia_less_silica_eV": -2.062, "slab_gap_eV": 3.552, "highest_filled_state_shares": {"O": 0.94, "Si": 0.01, "Hf": 0.03, "B": 0.02, "Nb": 0.0}, "lowest_empty_state_shares": {"O": 0.32, "Si": 0.0, "Hf": 0.09, "B": 0.0, "Nb": 0.59}, "threshold_shift_V": 0.711, "largest_force_left_eV_per_angstrom": 0.089, "dopants": {"B": {"effective_coordination_number": 3.14, "oxygen_bond_angstrom": 1.388, "share_of_its_oxygens_on_Si": 0.44, "share_of_its_oxygens_on_Hf": 0.5}, "Nb": {"effective_coordination_number": 4.9, "oxygen_bond_angstrom": 1.943, "share_of_its_oxygens_on_Si": 0.09, "share_of_its_oxygens_on_Hf": 0.91}}, "Si_O_Si_bridges": 41, "oxygens_on_one_Si": 14, "O_O_bonds": 0}, "structure_from_the_learned_potentials": {"cell_angstrom": [10.5, 10.5, 29.0], "elements": "O O O O Si O O Si O Si O Si O O O O O Si Si O O Si Si Si O Si O O O Si O O O Si Si O O O Si O Si O O Si O Si O O Si O O O O O Si O O O O O O Si O Si Si O O O Si O O Si O O Hf O O O O O Hf O Hf Hf O O O Hf Hf O Hf Hf O O Hf Hf O O O O O O O O O Hf O O Hf Hf O O O O O O O Hf O O O Hf Hf Hf O Hf Hf O O O Hf O O O Hf O O O Hf O Hf O Hf O O O O O O O O B B O O Nb O O O B B B B O O Nb", "tags": "1110101011001110101010100111111101010000011100000000000110011100111100011122121222121121222221111111221212212122121121211121112222122112211121221111111111111111111111", "positions_angstrom": [[0.599, 7.062, 16.424], [7.52, 7.861, 9.986], [0.77, 4.654, 10.36], [5.884, 2.443, 5.641], [0.457, 1.484, 11.558], [0.564, 1.267, 5.556], [7.221, 1.677, 12.145], [8.22, 1.629, 8.441], [9.012, 5.885, 9.105], [2.36, 4.994, 10.638], [4.979, 0.571, 7.406], [3.121, 4.092, 7.824], [5.834, 1.628, 15.094], [0.695, 7.061, 9.727], [0.925, 6.747, 13.684], [8.508, 2.124, 5.401], [1.579, 8.684, 12.076], [9.2, 8.319, 6.018], [1.534, 8.304, 9.15], [8.0, 7.351, 5.412], [5.722, 0.481, 10.253], [5.835, 0.018, 8.659], [5.764, 0.004, 14.7], [1.862, 1.843, 8.918], [3.276, 1.653, 5.772], [4.496, 7.853, 9.135], [8.414, 2.137, 9.936], [3.135, 5.003, 9.194], [9.389, 6.032, 11.597], [10.476, 7.236, 14.909], [7.894, 4.155, 11.647], [2.496, 6.315, 11.529], [7.012, 6.582, 7.689], [10.211, 5.882, 10.195], [3.934, 6.487, 6.31], [3.072, 8.369, 9.663], [9.583, 1.3, 7.638], [5.411, 6.386, 5.616], [4.66, 1.943, 6.59], [0.157, 7.94, 5.369], [6.974, 6.236, 6.088], [0.834, 9.53, 9.948], [3.173, 1.825, 9.882], [8.328, 2.625, 11.477], [1.915, 0.639, 7.826], [9.534, 1.0, 6.034], [1.792, 3.168, 7.956], [2.84, 7.321, 5.451], [8.152, 7.243, 8.649], [7.395, 0.229, 8.253], [2.162, 9.77, 5.565], [4.149, 7.168, 7.752], [7.429, 4.682, 5.769], [3.195, 5.057, 6.536], [1.643, 8.293, 5.948], [4.583, 1.873, 12.119], [5.271, 7.054, 10.318], [9.048, 9.944, 5.767], [7.467, 2.858, 7.683], [4.358, 10.072, 15.343], [3.051, 3.872, 11.545], [5.839, 0.897, 11.846], [4.41, 3.12, 7.68], [1.981, 0.748, 6.181], [3.204, 2.288, 11.457], [0.635, 1.776, 9.964], [5.513, 8.981, 8.659], [1.924, 1.665, 12.245], [7.337, 3.072, 6.075], [9.196, 7.953, 7.621], [1.437, 8.235, 7.545], [2.115, 7.307, 12.741], [4.497, 3.476, 17.552], [5.717, 8.729, 18.169], [2.18, 0.497, 23.203], [0.428, 6.895, 23.628], [3.18, 1.621, 16.785], [2.184, 9.743, 21.619], [7.45, 3.053, 19.917], [5.681, 9.751, 21.616], [9.179, 0.498, 23.201], [5.68, 7.224, 21.816], [9.161, 4.685, 19.464], [5.68, 0.5, 23.2], [9.3, 9.195, 17.757], [7.002, 4.087, 17.604], [5.68, 1.974, 21.81], [3.899, 7.614, 17.982], [7.431, 8.337, 22.099], [7.431, 4.455, 23.573], [5.68, 5.75, 23.204], [0.432, 3.083, 22.101], [3.932, 4.454, 23.576], [0.369, 3.322, 19.884], [9.306, 10.133, 19.556], [8.368, 5.274, 16.347], [9.868, 8.748, 14.794], [7.661, 8.519, 19.885], [2.448, 9.245, 17.778], [9.692, 3.978, 17.538], [0.43, 4.453, 23.573], [9.181, 7.219, 21.807], [0.444, 8.698, 19.907], [7.433, 6.897, 23.626], [7.447, 0.581, 20.128], [7.431, 3.087, 22.099], [2.18, 7.216, 21.813], [8.51, 1.566, 16.177], [3.929, 8.335, 22.103], [0.394, 7.315, 18.352], [7.431, 9.705, 23.574], [0.429, 9.702, 23.57], [5.206, 6.199, 18.702], [2.18, 1.966, 21.812], [3.854, 3.735, 20.022], [7.307, 5.632, 19.767], [3.928, 6.896, 23.631], [5.654, 10.249, 19.52], [9.182, 1.969, 21.812], [0.318, 5.82, 19.765], [3.851, 8.639, 19.954], [2.037, 4.593, 19.526], [3.93, 3.086, 22.101], [2.486, 10.385, 16.084], [3.976, 0.765, 19.558], [2.372, 10.154, 19.623], [2.18, 5.746, 23.205], [5.68, 4.502, 21.618], [3.93, 1.646, 23.627], [3.932, 9.704, 23.576], [0.182, 2.168, 17.821], [7.429, 1.648, 23.625], [9.178, 9.746, 21.616], [6.504, 1.494, 18.244], [5.667, 4.231, 19.18], [9.181, 4.496, 21.615], [0.43, 1.644, 23.631], [2.354, 6.414, 18.569], [9.015, 10.047, 15.955], [0.52, 0.714, 16.375], [9.18, 5.749, 23.199], [7.085, 6.798, 16.772], [0.431, 8.332, 22.098], [2.183, 4.495, 21.62], [7.122, 9.864, 15.348], [5.768, 10.301, 13.053], [6.997, 6.284, 11.702], [0.029, 10.463, 11.909], [2.118, 8.777, 15.016], [0.682, 0.685, 19.207], [9.79, 2.425, 12.146], [3.333, 2.808, 17.401], [6.581, 7.087, 10.699], [2.063, 3.317, 17.896], [3.791, 7.409, 16.054], [7.02, 7.163, 18.58], [3.449, 7.414, 13.67], [9.02, 6.427, 18.216], [7.545, 3.868, 15.196], [7.565, 1.726, 19.221], [8.124, 5.496, 11.683], [0.809, 9.501, 11.326], [3.167, 7.881, 14.932], [9.258, 6.162, 14.889], [8.939, 1.531, 18.721], [6.928, 2.514, 16.315]]}, "structure_after_r2SCAN": {"cell_angstrom": [10.5, 10.5, 29.0], "elements": "O O O O Si O O Si O Si O Si O O O O O Si Si O O Si Si Si O Si O O O Si O O O Si Si O O O Si O Si O O Si O Si O O Si O O O O O Si O O O O O O Si O Si Si O O O Si O O Si O O Hf O O O O O Hf O Hf Hf O O O Hf Hf O Hf Hf O O Hf Hf O O O O O O O O O Hf O O Hf Hf O O O O O O O Hf O O O Hf Hf Hf O Hf Hf O O O Hf O O O Hf O O O Hf O Hf O Hf O O O O O O O O B B O O Nb O O O B B B B O O Nb", "tags": "1110101011001110101010100111111101010000011100000000000110011100111100011122121222121121222221111111221212212122121121211121112222122112211121221111111111111111111111", "positions_angstrom": [[0.557, 6.934, 16.182], [7.521, 7.88, 9.975], [0.776, 4.678, 10.357], [5.884, 2.443, 5.641], [0.404, 1.509, 11.543], [0.564, 1.267, 5.556], [7.138, 1.786, 12.119], [8.22, 1.629, 8.441], [9.014, 5.888, 9.103], [2.373, 4.984, 10.611], [4.979, 0.571, 7.406], [3.121, 4.092, 7.824], [5.828, 1.502, 14.927], [0.688, 7.096, 9.726], [1.025, 6.668, 13.498], [8.508, 2.124, 5.401], [1.575, 8.718, 12.0], [9.2, 8.319, 6.018], [1.531, 8.33, 9.138], [8.0, 7.351, 5.412], [5.696, 0.543, 10.213], [5.835, 0.018, 8.659], [5.808, -0.118, 14.535], [1.862, 1.843, 8.918], [3.276, 1.653, 5.772], [4.491, 7.865, 9.131], [8.413, 2.137, 9.936], [3.16, 4.98, 9.187], [9.4, 6.099, 11.581], [10.492, 7.143, 14.652], [7.914, 4.224, 11.576], [2.573, 6.357, 11.379], [7.012, 6.582, 7.689], [10.218, 5.907, 10.186], [3.934, 6.487, 6.31], [3.072, 8.423, 9.641], [9.583, 1.3, 7.638], [5.411, 6.386, 5.616], [4.66, 1.943, 6.59], [0.157, 7.94, 5.369], [6.974, 6.236, 6.088], [0.802, 9.566, 9.894], [3.15, 1.822, 9.906], [8.292, 2.679, 11.452], [1.915, 0.639, 7.826], [9.534, 1.0, 6.034], [1.792, 3.168, 7.956], [2.84, 7.321, 5.451], [8.152, 7.243, 8.649], [7.395, 0.229, 8.253], [2.162, 9.77, 5.565], [4.149, 7.168, 7.752], [7.429, 4.682, 5.769], [3.195, 5.057, 6.536], [1.643, 8.293, 5.948], [4.508, 1.802, 12.161], [5.269, 7.078, 10.321], [9.048, 9.944, 5.767], [7.467, 2.858, 7.683], [4.398, 9.916, 15.147], [3.035, 3.875, 11.561], [5.813, 0.922, 11.796], [4.41, 3.12, 7.68], [1.981, 0.748, 6.181], [3.159, 2.284, 11.479], [0.62, 1.807, 9.957], [5.517, 8.985, 8.664], [1.858, 1.693, 12.261], [7.337, 3.072, 6.075], [9.196, 7.953, 7.621], [1.437, 8.235, 7.545], [2.178, 7.337, 12.583], [4.554, 3.391, 17.262], [5.722, 8.617, 17.893], [2.185, 0.369, 22.907], [0.432, 6.768, 23.332], [3.227, 1.516, 16.56], [2.188, 9.616, 21.323], [7.465, 2.936, 19.648], [5.686, 9.623, 21.32], [9.184, 0.37, 22.905], [5.685, 7.096, 21.52], [9.135, 4.567, 19.161], [5.685, 0.373, 22.904], [9.325, 9.125, 17.473], [7.098, 4.019, 17.391], [5.685, 1.846, 21.514], [3.91, 7.506, 17.74], [7.436, 8.21, 21.803], [7.436, 4.328, 23.276], [5.685, 5.622, 22.908], [0.436, 2.956, 21.805], [3.936, 4.327, 23.28], [0.385, 3.2, 19.576], [9.331, 10.047, 19.269], [8.392, 5.207, 16.046], [9.901, 8.658, 14.537], [7.654, 8.421, 19.588], [2.492, 9.168, 17.515], [9.743, 3.907, 17.236], [0.435, 4.326, 23.277], [9.186, 7.091, 21.511], [0.446, 8.592, 19.625], [7.438, 6.77, 23.33], [7.474, 0.475, 19.849], [7.436, 2.96, 21.803], [2.185, 7.088, 21.517], [8.538, 1.53, 15.902], [3.934, 8.208, 21.807], [0.4, 7.19, 18.106], [7.435, 9.578, 23.278], [0.434, 9.575, 23.274], [5.219, 6.085, 18.421], [2.185, 1.839, 21.516], [3.86, 3.621, 19.729], [7.31, 5.534, 19.529], [3.933, 6.768, 23.335], [5.692, 10.133, 19.238], [9.186, 1.842, 21.516], [0.31, 5.689, 19.485], [3.856, 8.525, 19.68], [2.045, 4.485, 19.236], [3.934, 2.959, 21.805], [2.508, 10.314, 15.83], [4.016, 0.657, 19.305], [2.403, 10.068, 19.346], [2.185, 5.619, 22.909], [5.684, 4.374, 21.322], [3.934, 1.519, 23.331], [3.936, 9.577, 23.28], [0.206, 2.103, 17.544], [7.434, 1.52, 23.329], [9.183, 9.619, 21.32], [6.535, 1.41, 17.964], [5.686, 4.134, 18.911], [9.186, 4.368, 21.319], [0.435, 1.517, 23.335], [2.359, 6.31, 18.313], [9.097, 9.996, 15.685], [0.533, 0.634, 16.096], [9.185, 5.622, 22.903], [7.101, 6.727, 16.485], [0.436, 8.205, 21.802], [2.187, 4.368, 21.324], [7.182, 9.774, 15.158], [5.83, 10.226, 12.892], [7.006, 6.348, 11.727], [-0.007, 10.476, 11.869], [2.141, 8.674, 14.836], [0.714, 0.588, 18.915], [9.736, 2.432, 12.154], [3.381, 2.727, 17.128], [6.58, 7.122, 10.7], [2.109, 3.241, 17.591], [3.82, 7.282, 15.824], [7.033, 7.046, 18.298], [3.553, 7.466, 13.442], [9.004, 6.329, 17.961], [7.484, 3.832, 14.936], [7.59, 1.622, 18.946], [8.136, 5.564, 11.669], [0.783, 9.53, 11.267], [3.239, 7.835, 14.724], [9.271, 6.076, 14.565], [8.966, 1.449, 18.444], [6.947, 2.446, 16.071]]}, "run_times": ["melt and quench of 2 cells with the learned potential PET-MAD, 64 runs (166 atoms): 2,622 to 7,358 s each on 4 vCPUs (AMD EPYC, Intel Xeon).", "r²SCAN relaxation, 128 runs (166 atoms): 108 to 1,376 s each on 16 vCPUs (AMD EPYC, Intel Xeon).", "HSE06 single point, 4 runs (166 atoms): 600 to 848 s each on 16 vCPUs (AMD EPYC, Intel Xeon)."]}